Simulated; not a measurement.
{"series": "on hydroxylated monoclinic ZrO₂(-111), with 4.5 bridging OH per nm²: ZrCp(NMe₂)₃ loses one NMe₂ after another, the first as it arrives from the gas", "what_changes": "the number of ligands already lost", "about": "These values are gathered from the members' own records, and the series may have further members that aren't given here. A pair of members is compared in the methods that have both. The methods disagree on it if two put it in opposite orders, each by more than any stated margin, and it's otherwise too close to tell if one is within that margin. Signs are counted likewise. A percentage is null where the mean size is within the margin. Agreement between methods doesn't show that they're right.", "quantities": [{"quantity": "the barrier from the lowest earlier minimum on the surface to the saddle, in eV", "methods_and_checks": ["Plane-wave PAW DFT on slabs in the DFT code, with no zero-point terms. A learned potential proposed the structures, r²SCAN+rVV10 converged them, and any other method is a single point on those. This sort of step missed our check against measurements. Against 4 measured apparent activation energies, of silanes with silica's OH and of water with Al–CH₃, with zero-point terms added, r²SCAN+rVV10 was off by 0.27 eV on average (31% of their mean size), and too low in 2. On the same structures the error was 0.26 eV (30%) in HSE06-D3(BJ), 0.28 eV (33%) in rev-vdW-DF2, 0.48 eV (56%) in RPBE. Of 5 differences over 0.3 eV between those cases, r²SCAN+rVV10 had the right sign in 3, and was off by 0.45 eV (55%) on average. One reference was measured in supercritical CO₂, and one is our slope through two measured rates. No barrier of a metal precursor, or on a nitride, was checked. As a rough test of energies, one molecule's ligand exchanges in r²SCAN+rVV10 released this share of a whole cycle's measured heat, which includes the film's condensation: 72% for Al₂O₃. RPBE has no dispersion term, so can put a state that dispersion binds, as it does a large adsorbed molecule, far too high. The methods' agreement is therefore also counted without it."], "members": [{"member": "0", "note": "Only a part of the step has a saddle."}, {"member": "1", "note": "Its own record lists a doubt. Its step draws two distant sites together, and its energies may be far lower at a closer pair.", "r²SCAN+rVV10": 0.83, "HSE06-D3(BJ)": 0.76, "rev-vdW-DF2": 0.69, "RPBE": 0.31, "ωB97M-V": 0.95}, {"member": "2", "r²SCAN+rVV10": 1.09, "HSE06-D3(BJ)": 1.12, "rev-vdW-DF2": 1.03, "RPBE": 1.01, "ωB97M-V": 1.27}], "agreement": {"margin": 0.03, "all methods but RPBE": {"on_each_member's_sign": {"agree": 2, "disagree": 0}, "on_each_pair's_order": {"agree": 1, "disagree": 0}}, "all methods": {"on_each_member's_sign": {"agree": 2, "disagree": 0}, "on_each_pair's_order": {"agree": 1, "disagree": 0}}, "HSE06-D3(BJ) against r²SCAN+rVV10": {"on_each_member's_sign": {"agree": 2, "disagree": 0}, "on_each_pair's_order": {"agree": 1, "disagree": 0}, "mean_difference": -0.02, "mean_absolute_difference_as_percent_of_the_mean_size": 5.2, "mean_absolute_difference_in_changes_between_members_as_percent_of_their_mean_size": 38.5}, "rev-vdW-DF2 against r²SCAN+rVV10": {"on_each_member's_sign": {"agree": 2, "disagree": 0}, "on_each_pair's_order": {"agree": 1, "disagree": 0}, "mean_difference": -0.1, "mean_absolute_difference_as_percent_of_the_mean_size": 10.4, "mean_absolute_difference_in_changes_between_members_as_percent_of_their_mean_size": 30.8}, "ωB97M-V against r²SCAN+rVV10": {"on_each_member's_sign": {"agree": 2, "disagree": 0}, "on_each_pair's_order": {"agree": 1, "disagree": 0}, "mean_difference": 0.15, "mean_absolute_difference_as_percent_of_the_mean_size": 15.6, "mean_absolute_difference_in_changes_between_members_as_percent_of_their_mean_size": 23.1}, "RPBE against r²SCAN+rVV10": {"on_each_member's_sign": {"agree": 2, "disagree": 0}, "on_each_pair's_order": {"agree": 1, "disagree": 0}, "mean_difference": -0.3, "mean_absolute_difference_as_percent_of_the_mean_size": 31.3, "mean_absolute_difference_in_changes_between_members_as_percent_of_their_mean_size": 169.2}}}, {"quantity": "the largest rise on the whole way from the reactants to the products, any desorption included, in eV", "methods_and_checks": ["Plane-wave PAW DFT on slabs in the DFT code, with no zero-point terms. A learned potential proposed the structures, r²SCAN+rVV10 converged them, and any other method is a single point on those. This sort of step missed our check against measurements. Against 4 measured apparent activation energies, of silanes with silica's OH and of water with Al–CH₃, with zero-point terms added, r²SCAN+rVV10 was off by 0.27 eV on average (31% of their mean size), and too low in 2. On the same structures the error was 0.26 eV (30%) in HSE06-D3(BJ), 0.28 eV (33%) in rev-vdW-DF2, 0.48 eV (56%) in RPBE. Of 5 differences over 0.3 eV between those cases, r²SCAN+rVV10 had the right sign in 3, and was off by 0.45 eV (55%) on average. One reference was measured in supercritical CO₂, and one is our slope through two measured rates. No barrier of a metal precursor, or on a nitride, was checked. As a rough test of energies, one molecule's ligand exchanges in r²SCAN+rVV10 released this share of a whole cycle's measured heat, which includes the film's condensation: 72% for Al₂O₃. RPBE has no dispersion term, so can put a state that dispersion binds, as it does a large adsorbed molecule, far too high. The methods' agreement is therefore also counted without it."], "members": [{"member": "0", "note": "Its own record lists a doubt. Its largest rise ends at a product far above its lowest. Its barrier is out of a deeper well, in which a bond has already changed.", "r²SCAN+rVV10": 0.27, "HSE06-D3(BJ)": 0.32, "rev-vdW-DF2": 0.24, "RPBE": 1.26, "ωB97M-V": 0.28}, {"member": "1", "note": "Its own record lists a doubt. Its step draws two distant sites together, and its energies may be far lower at a closer pair.", "r²SCAN+rVV10": 0.83, "HSE06-D3(BJ)": 0.76, "rev-vdW-DF2": 0.69, "RPBE": 0.31, "ωB97M-V": 0.95}, {"member": "2", "r²SCAN+rVV10": 1.47, "HSE06-D3(BJ)": 1.45, "rev-vdW-DF2": 1.23, "RPBE": 1.01, "ωB97M-V": 1.62}], "agreement": {"margin": 0.03, "all methods but RPBE": {"on_each_member's_sign": {"agree": 3, "disagree": 0}, "on_each_pair's_order": {"agree": 3, "disagree": 0}}, "all methods": {"on_each_member's_sign": {"agree": 3, "disagree": 0}, "on_each_pair's_order": {"agree": 1, "disagree": 2}}, "HSE06-D3(BJ) against r²SCAN+rVV10": {"on_each_member's_sign": {"agree": 3, "disagree": 0}, "on_each_pair's_order": {"agree": 3, "disagree": 0}, "mean_difference": -0.0133, "mean_absolute_difference_as_percent_of_the_mean_size": 5.4, "mean_absolute_difference_in_changes_between_members_as_percent_of_their_mean_size": 10.0}, "rev-vdW-DF2 against r²SCAN+rVV10": {"on_each_member's_sign": {"agree": 3, "disagree": 0}, "on_each_pair's_order": {"agree": 3, "disagree": 0}, "mean_difference": -0.137, "mean_absolute_difference_as_percent_of_the_mean_size": 16.0, "mean_absolute_difference_in_changes_between_members_as_percent_of_their_mean_size": 17.5}, "ωB97M-V against r²SCAN+rVV10": {"on_each_member's_sign": {"agree": 3, "disagree": 0}, "on_each_pair's_order": {"agree": 3, "disagree": 0}, "mean_difference": 0.0933, "mean_absolute_difference_as_percent_of_the_mean_size": 10.9, "mean_absolute_difference_in_changes_between_members_as_percent_of_their_mean_size": 11.7}, "RPBE against r²SCAN+rVV10": {"on_each_member's_sign": {"agree": 3, "disagree": 0}, "on_each_pair's_order": {"agree": 1, "disagree": 2}, "mean_difference": 0.00333, "mean_absolute_difference_as_percent_of_the_mean_size": 76.7, "mean_absolute_difference_in_changes_between_members_as_percent_of_their_mean_size": 125.8}}}, {"quantity": "the reaction energy, in eV", "methods_and_checks": ["Plane-wave PAW DFT on slabs in the DFT code, with no zero-point terms. A learned potential proposed the structures, r²SCAN+rVV10 converged them, and any other method is a single point on those. This sort of step missed our check against measurements. Against 4 measured apparent activation energies, of silanes with silica's OH and of water with Al–CH₃, with zero-point terms added, r²SCAN+rVV10 was off by 0.27 eV on average (31% of their mean size), and too low in 2. On the same structures the error was 0.26 eV (30%) in HSE06-D3(BJ), 0.28 eV (33%) in rev-vdW-DF2, 0.48 eV (56%) in RPBE. Of 5 differences over 0.3 eV between those cases, r²SCAN+rVV10 had the right sign in 3, and was off by 0.45 eV (55%) on average. One reference was measured in supercritical CO₂, and one is our slope through two measured rates. No barrier of a metal precursor, or on a nitride, was checked. As a rough test of energies, one molecule's ligand exchanges in r²SCAN+rVV10 released this share of a whole cycle's measured heat, which includes the film's condensation: 72% for Al₂O₃. RPBE has no dispersion term, so can put a state that dispersion binds, as it does a large adsorbed molecule, far too high. The methods' agreement is therefore also counted without it."], "members": [{"member": "0", "note": "Its own record lists a doubt. Its largest rise ends at a product far above its lowest. Its barrier is out of a deeper well, in which a bond has already changed.", "r²SCAN+rVV10": -2.87, "HSE06-D3(BJ)": -3.24, "rev-vdW-DF2": -2.42, "RPBE": -0.51, "ωB97M-V": -3.09}, {"member": "1", "note": "Its own record lists a doubt. Its step draws two distant sites together, and its energies may be far lower at a closer pair.", "r²SCAN+rVV10": 0.66, "HSE06-D3(BJ)": 0.62, "rev-vdW-DF2": 0.43, "RPBE": -0.9, "ωB97M-V": 0.74}, {"member": "2", "r²SCAN+rVV10": 1.47, "HSE06-D3(BJ)": 1.45, "rev-vdW-DF2": 1.23, "RPBE": -0.2, "ωB97M-V": 1.62}], "agreement": {"margin": 0.03, "all methods but RPBE": {"on_each_member's_sign": {"agree": 3, "disagree": 0}, "on_each_pair's_order": {"agree": 3, "disagree": 0}}, "all methods": {"on_each_member's_sign": {"agree": 1, "disagree": 2}, "on_each_pair's_order": {"agree": 2, "disagree": 1}}, "HSE06-D3(BJ) against r²SCAN+rVV10": {"on_each_member's_sign": {"agree": 3, "disagree": 0}, "on_each_pair's_order": {"agree": 3, "disagree": 0}, "mean_difference": -0.143, "mean_absolute_difference_as_percent_of_the_mean_size": 8.6, "mean_absolute_difference_in_changes_between_members_as_percent_of_their_mean_size": 8.1}, "rev-vdW-DF2 against r²SCAN+rVV10": {"on_each_member's_sign": {"agree": 3, "disagree": 0}, "on_each_pair's_order": {"agree": 3, "disagree": 0}, "mean_difference": -0.00667, "mean_absolute_difference_as_percent_of_the_mean_size": 18.4, "mean_absolute_difference_in_changes_between_members_as_percent_of_their_mean_size": 15.9}, "ωB97M-V against r²SCAN+rVV10": {"on_each_member's_sign": {"agree": 3, "disagree": 0}, "on_each_pair's_order": {"agree": 3, "disagree": 0}, "mean_difference": 0.00333, "mean_absolute_difference_as_percent_of_the_mean_size": 9.0, "mean_absolute_difference_in_changes_between_members_as_percent_of_their_mean_size": 8.5}, "RPBE against r²SCAN+rVV10": {"on_each_member's_sign": {"agree": 1, "disagree": 2}, "on_each_pair's_order": {"agree": 2, "disagree": 1}, "mean_difference": -0.29, "mean_absolute_difference_as_percent_of_the_mean_size": 111.8, "mean_absolute_difference_in_changes_between_members_as_percent_of_their_mean_size": 92.9}}}]}